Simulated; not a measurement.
{"formula": "SrCa2Pd2Pt7", "space_group": "R-3m", "property": "plasma frequency and Fermi velocity", "method": {"name": "r²SCAN", "program": "Our DFT code and BoltzTraP2 26.3.1", "known_error": "In our tests on 28 metals, its plasma frequencies missed the measured ones by 13% in the median and were mostly too high, most of all in the magnets Fe and FeSn, at 1.7 and 2.6 times the measured."}, "notes": ["BoltzTraP2 interpolated the bands from 663 irreducible k-points. The sums over the Fermi surface are at 300 K, without spin–orbit coupling. The plasma frequency is Drude's, unscreened. All electrons are taken to have one mean free path λ, which isn't calculated. Correlations that make electrons heavier are left out."], "values": {"plasma_frequency_eV": 3.68, "rms_fermi_velocity_1e5_m_per_s": 4.59, "resistivity_times_mean_free_path_1e-16_ohm_m2": 18.2, "lowest_plasma_frequency_eV": 1.86, "highest_plasma_frequency_eV": 4.31, "resistivity_times_mean_free_path_along_best_axis_1e-16_ohm_m2": 13.6, "resistivity_times_mean_free_path_along_worst_axis_1e-16_ohm_m2": 58.1}, "structure": {"cell": {"a": 5.396, "c": 26.492}, "sites": [["Sr", "3a", 0, 0, 0], ["Ca", "6c", 0, 0, 0.1414], ["Pd", "6c", 0, 0, 0.332], ["Pt", "3b", 0, 0, 0.5], ["Pt", "18h", 0.1651, 0.8349, 0.248]], "relaxed_in": "r²SCAN", "starting_structure": "a calculated one from the Open Quantum Materials Database"}, "ground_state": {"method": "r²SCAN", "program": "our DFT code", "energy_above_hull_meV_per_atom": 0, "magnetic_order": "none"}, "repeats": [{"of": "a sum over the Fermi surface", "report": ["Fermi surface at 300 K, on the structure that our DFT code relaxed, by BoltzTraP2 on VASP's bands in r²SCAN without spin–orbit coupling.", "The plasma frequency is 4.31 eV in the ab plane and 1.86 along c, with a root mean square of 3.68. The root-mean-square velocity is 4.58 × 10⁵ m/s. On its own k-mesh and at 300 K, this sum has 0.46 states per eV and atom at the Fermi level.", "With one mean free path for all electrons, the resistivity times that path is 13.6 × 10⁻¹⁶ Ω m² in the ab plane and 58.1 along c, with a harmonic mean of 18.2.", "Each run chooses its own uniform k-mesh, which here has 6,912 points, so part of any difference from another run may be the mesh's."], "run_times": {"this_calculation": ["BoltzTraP2, band interpolation and Boltzmann transport, 4 runs (12 atoms, 7 bands): from 3 s (48 irreducible k-points) to 6 s (663 irreducible k-points) on 4 vCPUs (AMD EPYC), summing to 17 s."]}}], "notes_on_the_results": {"notes": ["The plasma frequency is 4.31 eV in the ab plane and 1.86 along c, with a root mean square of 3.68. On their own k-mesh, these sums have 0.46 states per eV and atom at the Fermi level.", "The resistivity times λ is 13.6 × 10⁻¹⁶ Ω m² in the ab plane and 58.1 along c, with a harmonic mean of 18.2."]}, "run_times": {"this_property": ["Our DFT code, r²SCAN single point with band energies (12 atoms, 242 k-points, bands at 48 k-points): 30 s on 4 vCPUs (AMD EPYC).", "Our DFT code, r²SCAN single point with band energies, 6 runs (12 atoms, 242 k-points): from 14 s (bands at 98 k-points) to 48 s (bands at 663 k-points) on 16 vCPUs (AMD EPYC), summing to 3.0 min.", "BoltzTraP2, band interpolation and Boltzmann transport, 4 runs (12 atoms, 7 bands): from 3 s (48 irreducible k-points) to 6 s (663 irreducible k-points) on 4 vCPUs (AMD EPYC), summing to 16 s.", "Together these used 52 vCPU-minutes."]}}